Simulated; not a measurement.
{"material": "amorphous SiO₂/largely crystalline HfO₂ with an oxide layer of 75% Sn and 25% Al", "family": "dipole layers between amorphous silica and largely crystalline hafnia", "design": {"dopant": "Sn", "codopant": "Al", "share": 25}, "added_cations_1e14_per_cm2": {"Al": 1.81, "Sn": 5.44}, "method": "Learned potentials made this structure. NEP89 quenched the two films, and PET-MAD relaxed them, and then, with every mass set to 25 u, melted the middle of the stack at 5000 K, held it at 3200 K for 4.5 ps, cooled it to 1400 K in 9 ps and then to 100 K, and relaxed it. r²SCAN at 500 eV (PAW, Γ point, dipole correction) then relaxed it for up to 12 steps, towards 0.12 eV/Å. Atoms tagged 0 stayed where the potentials put them, and those tagged 2 moved as one body. The undoped stacks' and crystalline oxides' values were calculated beforehand in the DFT code, with the same PAW files. A threshold shift is the vacuum step of a blank, which is the same stack with a layer of HfO₂, less this stack's.", "check_against_measurements": "This method missed its check: for six elements, differences between mean shifts were 0.32 V off, where 0.25 was allowed and predicting no change gives 0.44. That supports a large change's direction, and not its size. The other quantities are unchecked. Measured with Al alone, in other stacks: +40 mV for each 10¹⁴/cm² (Suarez-Segovia et al., IEEE Electron Device Letters), and +0.12 V for 0.56 nm of its oxide (Zheng et al., IEEE Transactions on Electron Devices, 2022). No measured shift was compared for Sn.", "limits": "There is no silicon channel, gate metal or fixed charge, and the layer was put at the interface by hand. The potentials have no explicit long-range electrostatics. PET-MAD's energies favour large dipoles more than r²SCAN's do, so it probably exaggerates differences between layers. The slab's free faces can set its gap. The melt's height is fixed by an assumed volume for each oxide, which the added thickness mostly repeats.", "note": "This is one small glass. Its step scatters from glass to glass by 0.6 to 1.2 V, depending on the layer, so only the mean of many is a prediction. A state's shares are as the DFT code divides it among the atoms, and another division would give other shares.", "zero_of_the_shifts": "The blank only adds HfO₂ to HfO₂, which should shift nothing, yet its vacuum step lies 0.26 ± 0.05 V from that of the stack with no layer, for an unknown cause. So the zero of these shifts is unsure by about that much, and those from the blank were mostly more negative than the measured ones.", "threshold_shift_of_all_cells_V": {"mean": 0.015, "standard_error": 0.067, "cells": 117, "mean_from_the_stack_with_no_layer": 0.282}, "left_out_of_the_mean_because": "the gap was under 0.2 eV", "r2SCAN": {"vacuum_step_hafnia_less_silica_eV": -1.29, "slab_gap_eV": 0.062, "highest_filled_state_shares": {"O": 0.91, "Si": 0.0, "Hf": 0.03, "Sn": 0.06, "Al": 0.0}, "lowest_empty_state_shares": {"O": 0.73, "Si": 0.01, "Hf": 0.01, "Sn": 0.24, "Al": 0.0}, "threshold_shift_V": -0.4, "largest_force_left_eV_per_angstrom": 0.156, "dopants": {"Al": {"effective_coordination_number": 5.35, "oxygen_bond_angstrom": 1.901, "share_of_its_oxygens_on_Si": 0.09, "share_of_its_oxygens_on_Hf": 1.0}, "Sn": {"effective_coordination_number": 4.8, "oxygen_bond_angstrom": 2.04, "share_of_its_oxygens_on_Si": 0.39, "share_of_its_oxygens_on_Hf": 0.57}}, "Si_O_Si_bridges": 40, "oxygens_on_one_Si": 16, "O_O_bonds": 0}, "structure_from_the_learned_potentials": {"cell_angstrom": [10.5, 10.5, 29.0], "elements": "O O O O O O O O O Si O O Si Si O Si Si Si O O O O O O O Si O O O O O Si O O O O O O O O O O Si Si Si O Si O O O Si O O O Si Si O O Si Si Si O Si O Si Si O O Si O Si Si O Hf O O O O O O O Hf Hf O O O Hf Hf O Hf O O O Hf Hf O Hf O O O Hf O O O O O O Hf O O O O Hf O O Hf O Hf Hf O O O O Hf O Hf O O O O O Hf O Hf Hf O Hf Hf O Hf O Hf O O O Sn O Al O O Sn O O O Al O O O O Sn O Sn O O Sn Sn O", "tags": "10010001001010111010110111011000110111100011001000000010111011111011000022212112122111212112221111111212121121222111112212211211122222122122212211111111111111111111111", "positions_angstrom": [[0.491, 1.679, 9.689], [7.977, 2.748, 6.864], [0.426, 9.484, 7.447], [0.259, 9.858, 16.212], [2.584, 2.646, 5.737], [4.185, 0.449, 6.198], [9.515, 9.741, 5.26], [1.435, 5.805, 9.766], [2.039, 4.202, 7.763], [7.746, 1.691, 8.06], [2.665, 8.248, 12.199], [6.371, 1.012, 7.603], [1.989, 1.068, 9.487], [0.568, 9.525, 5.82], [4.826, 3.723, 10.521], [5.303, 5.072, 9.732], [0.879, 4.832, 10.956], [9.56, 9.828, 8.234], [4.494, 8.489, 10.469], [1.297, 8.131, 5.323], [8.664, 6.393, 9.953], [3.196, 1.846, 10.207], [8.597, 4.931, 5.623], [10.177, 4.683, 14.741], [8.144, 2.373, 9.535], [1.703, 9.928, 16.903], [0.085, 3.268, 6.235], [2.001, 5.342, 14.696], [3.883, 5.434, 12.708], [8.351, 9.051, 7.479], [9.152, 0.88, 8.064], [5.559, 10.349, 6.856], [4.722, 5.442, 16.072], [10.066, 3.929, 10.604], [2.138, 6.81, 7.498], [2.124, 10.088, 10.163], [9.557, 9.081, 9.696], [3.677, 2.729, 12.77], [2.108, 3.846, 11.139], [9.245, 4.48, 8.207], [2.243, 1.184, 7.889], [7.773, 6.522, 7.574], [0.586, 5.773, 13.946], [5.702, 0.298, 11.93], [9.147, 3.828, 6.698], [1.614, 5.299, 5.44], [3.5, 3.085, 11.201], [8.038, 7.598, 5.237], [1.598, 0.23, 5.487], [6.657, 4.666, 8.834], [1.607, 3.85, 6.245], [4.051, 5.562, 8.757], [10.165, 6.702, 6.603], [6.602, 9.758, 5.716], [9.645, 2.383, 10.301], [1.216, 6.734, 6.163], [1.7, 0.205, 12.686], [8.346, 2.374, 14.076], [5.674, 9.188, 9.658], [2.69, 1.112, 6.32], [9.301, 8.252, 13.559], [6.508, 9.63, 12.68], [8.536, 7.972, 10.419], [5.9, 0.185, 10.312], [2.646, 9.772, 11.698], [8.066, 5.465, 8.754], [5.705, 6.16, 10.822], [7.082, 8.436, 9.899], [8.619, 6.443, 6.201], [5.19, 9.317, 8.088], [2.451, 5.576, 8.511], [8.099, 9.102, 5.867], [5.494, 3.99, 21.946], [4.024, 7.49, 23.333], [2.728, 2.244, 23.708], [6.737, 5.724, 20.166], [5.171, 9.24, 23.758], [1.906, 5.753, 19.983], [6.693, 7.256, 18.051], [8.023, 3.992, 21.756], [3.004, 2.928, 15.272], [6.61, 5.74, 22.236], [1.36, 2.243, 22.233], [1.466, 3.761, 17.859], [4.085, 1.978, 20.032], [7.522, 0.041, 15.351], [1.361, 9.242, 22.231], [2.572, 7.685, 19.527], [10.422, 2.24, 23.76], [2.927, 1.245, 13.932], [8.83, 7.923, 12.013], [2.729, 9.245, 23.705], [2.727, 5.746, 23.707], [4.024, 0.49, 23.336], [1.028, 3.552, 15.732], [1.548, 2.407, 20.056], [8.02, 4.142, 19.632], [9.747, 9.788, 13.589], [5.187, 7.526, 13.858], [4.881, 0.592, 14.576], [5.272, 2.459, 18.565], [2.774, 7.492, 21.748], [1.533, 9.315, 20.2], [5.169, 5.74, 23.758], [1.769, 0.684, 18.014], [7.978, 5.743, 23.712], [9.676, 0.31, 18.502], [2.994, 0.381, 19.68], [0.244, 3.993, 21.946], [5.35, 9.165, 16.398], [0.245, 7.492, 21.945], [10.422, 9.242, 23.758], [9.275, 7.492, 23.338], [6.994, 9.169, 20.106], [4.101, 9.175, 19.945], [8.893, 9.78, 16.887], [7.158, 10.47, 18.022], [5.531, 8.958, 18.481], [4.023, 3.989, 23.336], [8.024, 0.492, 21.754], [9.219, 5.632, 19.329], [7.98, 2.244, 23.713], [8.025, 7.491, 21.754], [5.352, 5.628, 17.857], [6.687, 4.015, 18.11], [6.611, 2.242, 22.238], [9.07, 8.281, 18.101], [9.202, 2.495, 19.568], [6.751, 2.162, 20.017], [2.774, 0.492, 21.75], [5.496, 0.492, 21.946], [9.276, 0.49, 23.337], [0.245, 0.492, 21.942], [1.359, 5.743, 22.232], [4.034, 4.543, 14.433], [5.17, 2.241, 23.763], [6.612, 9.241, 22.236], [8.081, 0.606, 19.639], [5.498, 7.491, 21.945], [9.274, 3.991, 23.34], [7.98, 9.244, 23.711], [8.11, 7.272, 19.501], [2.771, 3.992, 21.752], [10.421, 5.742, 23.761], [4.053, 0.092, 12.191], [6.549, 1.789, 14.822], [5.528, 1.895, 16.594], [2.397, 4.074, 19.439], [0.015, 7.29, 14.071], [0.957, 2.069, 14.228], [4.426, 7.217, 12.056], [4.45, 0.357, 18.139], [2.811, 0.002, 15.805], [4.089, 4.183, 18.71], [4.552, 0.297, 16.336], [0.578, 5.583, 12.327], [2.176, 8.622, 17.717], [8.138, 8.062, 14.711], [5.952, 3.65, 14.231], [0.317, 2.096, 18.415], [6.265, 1.693, 12.51], [7.245, 3.58, 12.512], [9.295, 1.625, 11.665], [10.152, 2.349, 16.58], [6.328, 8.95, 14.562], [9.881, 1.184, 13.476], [4.261, 7.142, 18.583]]}, "structure_after_r2SCAN": {"cell_angstrom": [10.5, 10.5, 29.0], "elements": "O O O O O O O O O Si O O Si Si O Si Si Si O O O O O O O Si O O O O O Si O O O O O O O O O O Si Si Si O Si O O O Si O O O Si Si O O Si Si Si O Si O Si Si O O Si O Si Si O Hf O O O O O O O Hf Hf O O O Hf Hf O Hf O O O Hf Hf O Hf O O O Hf O O O O O O Hf O O O O Hf O O Hf O Hf Hf O O O O Hf O Hf O O O O O Hf O Hf Hf O Hf Hf O Hf O Hf O O O Sn O Al O O Sn O O O Al O O O O Sn O Sn O O Sn Sn O", "tags": "10010001001010111010110111011000110111100011001000000010111011111011000022212112122111212112221111111212121121222111112212211211122222122122212211111111111111111111111", "positions_angstrom": [[0.398, 1.662, 9.788], [7.977, 2.748, 6.864], [0.426, 9.484, 7.447], [-0.162, 9.952, 15.837], [2.584, 2.646, 5.737], [4.185, 0.449, 6.198], [9.515, 9.741, 5.26], [1.429, 5.848, 9.745], [2.039, 4.202, 7.763], [7.746, 1.691, 8.06], [2.654, 8.297, 12.203], [6.371, 1.012, 7.603], [1.901, 1.064, 9.463], [0.568, 9.525, 5.82], [4.777, 3.697, 10.46], [5.296, 5.05, 9.708], [0.817, 4.904, 10.913], [9.56, 9.828, 8.234], [4.44, 8.287, 10.311], [1.297, 8.131, 5.323], [8.662, 6.384, 9.953], [3.102, 1.86, 10.165], [8.597, 4.931, 5.623], [10.048, 4.906, 14.659], [8.098, 2.351, 9.567], [1.28, 9.956, 16.579], [0.085, 3.268, 6.235], [1.9, 5.473, 14.527], [3.661, 5.5, 12.474], [8.351, 9.051, 7.479], [9.152, 0.88, 8.064], [5.559, 10.349, 6.856], [4.535, 5.413, 15.89], [9.996, 4.009, 10.572], [2.138, 6.81, 7.498], [1.985, 10.075, 10.133], [9.517, 9.084, 9.714], [3.62, 2.794, 12.68], [1.991, 3.846, 11.102], [9.245, 4.48, 8.207], [2.243, 1.184, 7.889], [7.773, 6.522, 7.574], [0.476, 5.961, 13.84], [5.435, 0.198, 11.877], [9.147, 3.828, 6.698], [1.614, 5.299, 5.44], [3.406, 3.121, 11.111], [8.038, 7.598, 5.237], [1.598, 0.23, 5.487], [6.657, 4.666, 8.834], [1.607, 3.85, 6.245], [4.051, 5.562, 8.757], [10.165, 6.702, 6.603], [6.602, 9.758, 5.716], [9.59, 2.456, 10.341], [1.216, 6.734, 6.163], [1.451, 0.185, 12.668], [8.115, 2.414, 14.14], [5.625, 9.107, 9.62], [2.69, 1.112, 6.32], [9.138, 8.343, 13.491], [5.981, 9.373, 12.607], [8.495, 7.959, 10.399], [5.745, 0.098, 10.299], [2.417, 9.788, 11.689], [8.066, 5.465, 8.754], [5.737, 6.066, 10.886], [7.04, 8.404, 9.884], [8.619, 6.443, 6.201], [5.19, 9.317, 8.088], [2.451, 5.576, 8.511], [8.099, 9.102, 5.867], [4.901, 3.95, 21.631], [3.432, 7.45, 23.019], [2.136, 2.203, 23.394], [6.188, 5.724, 19.808], [4.578, 9.2, 23.444], [1.455, 5.67, 19.694], [6.313, 7.341, 17.756], [7.431, 3.951, 21.441], [2.836, 3.043, 15.129], [6.018, 5.7, 21.922], [0.767, 2.203, 21.919], [1.145, 3.685, 17.667], [3.246, 2.214, 19.557], [7.19, 0.006, 15.131], [0.768, 9.202, 21.916], [2.08, 7.643, 19.214], [9.829, 2.2, 23.445], [2.703, 1.355, 13.772], [8.634, 7.842, 12.017], [2.137, 9.205, 23.391], [2.135, 5.706, 23.392], [3.431, 0.45, 23.021], [0.894, 3.691, 15.587], [0.86, 2.291, 19.822], [7.543, 4.134, 19.365], [9.316, 9.92, 13.198], [5.207, 7.197, 13.823], [4.572, 0.673, 14.417], [4.766, 2.543, 18.304], [2.182, 7.452, 21.434], [1.0, 9.265, 19.858], [4.576, 5.699, 23.444], [1.292, 0.669, 17.718], [7.386, 5.703, 23.398], [9.218, 0.311, 18.191], [2.438, 0.348, 19.398], [-0.349, 3.952, 21.632], [4.905, 9.155, 16.148], [-0.348, 7.452, 21.631], [9.83, 9.202, 23.444], [8.682, 7.451, 23.024], [6.461, 9.152, 19.817], [3.558, 9.168, 19.684], [8.516, 9.617, 16.686], [6.769, 10.328, 17.714], [5.043, 8.941, 18.261], [3.43, 3.949, 23.022], [7.432, 0.452, 21.44], [8.739, 5.609, 19.114], [7.388, 2.204, 23.399], [7.433, 7.45, 21.44], [5.016, 5.678, 17.723], [6.255, 3.975, 17.832], [6.019, 2.202, 21.924], [8.797, 8.216, 17.974], [8.624, 2.47, 19.134], [6.157, 2.081, 19.722], [2.181, 0.452, 21.435], [4.903, 0.452, 21.632], [8.684, 0.45, 23.023], [-0.347, 0.452, 21.628], [0.767, 5.703, 21.918], [3.896, 4.607, 14.233], [4.578, 2.201, 23.449], [6.019, 9.201, 21.921], [7.58, 0.584, 19.328], [4.905, 7.451, 21.631], [8.681, 3.951, 23.026], [7.387, 9.204, 23.397], [7.665, 7.268, 19.272], [2.179, 3.952, 21.437], [9.829, 5.702, 23.446], [3.796, 0.194, 12.065], [6.264, 1.768, 14.75], [5.199, 1.88, 16.436], [2.108, 3.864, 19.37], [-0.059, 7.498, 13.981], [0.796, 2.282, 13.987], [4.41, 7.263, 12.006], [4.033, 0.377, 17.946], [2.443, 0.079, 15.564], [3.713, 4.319, 18.508], [4.172, 0.301, 16.14], [0.486, 5.728, 12.236], [1.724, 8.628, 17.364], [8.042, 8.163, 14.734], [5.835, 3.661, 13.99], [-0.172, 2.084, 18.103], [6.21, 1.495, 12.478], [7.227, 3.281, 12.433], [9.128, 1.96, 11.826], [9.935, 2.377, 16.182], [6.093, 8.8, 14.521], [9.7, 1.227, 13.655], [3.819, 7.182, 18.306]]}, "run_times": ["melt and quench of 2 cells with the learned potential PET-MAD, 64 runs (167 atoms): 3,048 to 6,376 s each on 4 vCPUs (AMD EPYC, Intel Xeon).", "r²SCAN relaxation, 128 runs (167 atoms): 121 to 1,069 s each on 16 vCPUs (AMD EPYC, Intel Xeon).", "HSE06 single point, 2 runs (167 atoms): 649 to 962 s each on 16 vCPUs (Intel Xeon)."]}